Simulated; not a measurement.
{"formula": "GdAuIn", "space_group": "P-62m", "property": "Bader charges", "method": {"name": "r²SCAN, with Bader's analysis of the density", "program": "our DFT code", "known_error": "In our tests on over 100 crystals, our DFT code's and VASP's mean charges of an element differed by 0.01 e in the median, and by about 0.3 e at most, in perchlorates, where our DFT code's match a calculation with all the electrons."}, "notes": ["Sites are numbered by element in the order of the structure's list, and are given only where an element's atoms differ by 0.05 e or more.", "A Bader charge is not an oxidation state: in a salt it's usually smaller, and in an alloy it also counts how the atoms share the space.", "Our own script averages the atoms' charges, and gives any maximum of the density on a bond between two like atoms of a non-metal or metalloid to those atoms.", "Electrons between the atoms, as in an electride, count as an atom's unless the density has a maximum there.", "The values leave out spin–orbit coupling.", "The remaining notes are on the crystal's structure and ground state.", "r²SCAN can choose the wrong magnetic order in a metal."], "values": {"mean_charges_e": {"Gd": 1.59, "Au": -1.58, "In": -0.01}, "charges_of_unlike_sites_e": {"Au1": -1.41, "Au2": -1.67}, "mean_basin_volumes_Å3": {"Gd": 18.4, "Au": 28.3, "In": 23.1}}, "structure": {"cell": {"a": 7.729, "c": 4.05}, "sites": [["Gd", "3f", 0.4074, 0, 0], ["Au", "1a", 0, 0, 0], ["Au", "2d", "1/3", "2/3", 0.5], ["In", "3g", 0.7427, 0, 0.5]], "relaxed_in": "r²SCAN", "starting_structure": "a measured one from the Crystallography Open Database"}, "ground_state": {"method": "r²SCAN", "program": "our DFT code", "energy_above_hull_meV_per_atom": 0, "magnetic_order": "antiferromagnetic"}, "run_times": {"this_property": ["Our DFT code, r²SCAN single point with Bader charges (18 atoms, 240 k-points, spin-polarised): 2.1 min on 16 vCPUs (AMD EPYC)."]}}